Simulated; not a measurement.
{"film": "amorphous In–Ga–Sn–Zn oxide (In:Ga:Sn:Zn = 2:1:1:2)", "defect": "an oxygen vacancy", "series": "Oxygen vacancies in amorphous In–Ga–Sn–Zn oxide (In:Ga:Sn:Zn = 2:1:1:2), from site to site", "method": "Plane-wave PAW DFT in our DFT code, at the one k-point (¼, ¼, ¼) and at the film's own fixed lattice. r²SCAN found the structures, with the middle of a smooth cutoff at 330 eV in the searches and then at 540 eV. HSE06, DD-PBE0 and HISS are single points at those structures, at 510 eV. DD-PBE0 has 1/ε∞ = 0.259 of exact exchange, by the film's calculated ε∞, and HISS is a double range-separated hybrid. An even number of electrons was relaxed without spin, and then tested for a lower magnetic state in r²SCAN, but in the hybrids only at saddles with a narrow gap. \"HSE06, relaxed\" is no single point, but has each structure converged again in HSE06. At each charge DFT relaxed starting structures about the site, and for a full shell that stayed there a learned potential proposed more. The lowest form at the site was taken, which needn't be the lowest in the cell. Where hops were searched, it then settled, step by step, into any lower minimum that it reaches with its electrons kept, either over less than 0.2 eV or, if that minimum is no hop away, by a way no higher than its lowest hop. Values are for the settled form unless they say otherwise. A vacancy lies at that O site of the perfect film which is left over when all O are matched to those by the least movement, so it can move while trapped electrons stay on some of the same metals. An ionised one often settles at another site, and its main level then includes that move. Annealing, which wasn't done, would let an ionised one find lower sites and the glass close up further about it, and so raise its levels. Where no other start held two electrons, some moved metals or an O by 1 to 3 Å to make room for them, and how fast such a form arises is unknown. A formation energy has the Fermi level at the conduction edge, counts O from ½O₂ and H from ½H₂ at rest, and has Kumagai and Oba's correction for a charge's images. A level (q/q′) is the Fermi level at which those charges tie. Levels are counted from the same method's conduction edge in the perfect cell, with its atoms at rest, so a negative one is in the gap and a positive one in the band. That edge is at Γ, from a 2×2×2 mesh. Electrons that spread over more than a quarter of the atoms are the band's, and give no value. Atoms' shares and charges, lengths and harmonic wavenumbers are r²SCAN's. A free energy adds the ideal gas and three modes for each atom that comes or goes, and no other change in the film's vibrations or edges. To see whether the glass itself had relaxed, each full shell's form was undone, with any missing O put back in the best of up to 25 holes. A form one hop away wasn't, and may include such a gain. It's the end of one of the lowest few hops, and others may end lower. A metal counts as bonded to O and to H within 2.65 and 2.45 Å for In, 2.35 and 2.2 Å for Ga, 2.6 and 2.35 Å for Sn and 2.5 and 2.25 Å for Zn. A bond to O is broken or made if it passes that by 0.15 Å on both sides. Coordinates are in Å from the O, the vacant site, the H or the middle of two H.", "film's_making": "The film is modelled by 6 cubic and periodic cells of 145 atoms, with no surface and no hydrogen of their own. They're fully oxidised (In at +3, Ga at +3, Sn at +4, Zn at +2), so no cation dopes them, and they have no carriers. A learned potential cooled each from a melt, at 30 K/ps from 1,900 to 700 K, at no pressure. Its cations began mixed at random, and cells so small can't show whether they would separate. 1 more of this film's cells was dropped for beginning to crystallise. r²SCAN relaxed the cells to zero pressure, though a cube keeps a shear stress, mostly of 1 to 2 GPa, and aged them: it put a vacancy (neutral, and +2) or a proton at each O, or a hydride beside each metal atom, relaxed, undid that and relaxed again, and kept forms that were over 0.04 eV lower with no O–O or metal–metal bond. A wider search can still find lower ones. A sputtered or ALD film isn't made so, and its structure may differ.", "known_errors": "A random sample of defects was repeated, across some tens of amorphous oxides of In or Sn with various other cations. At the same structures, 34 r²SCAN levels differed in VASP by 0.03 eV, and 70 formation energies by 0.05 (root mean squares; 2 and 4% of the gap). From each method's conduction edge, 136 levels lay on average 0.53 eV higher in r²SCAN than in the RPA with G₀W₀'s edge, and 0.38 higher in HSE06 (20 and 14% of G₀W₀'s gap). DD-PBE0's and HISS's differed from the RPA's by 2 and 4% of it (root mean squares), though their gaps are 19 and 23% wider. None of those was a one-electron level, or that of a hydroxyl's own search. The following tests are of the same methods in amorphous In–Ga–Zn oxides, and not in this film. At 34 sites r²SCAN's search was repeated with twice the effort and another seed. Of their 60 forms, 49 kept their energy within 0.05 eV. Seven came out lower, by up to 0.4 eV (about 30% of r²SCAN's gap), and four higher, by up to 0.75. Forms in five compositions were relaxed again in cells eight times as large, in r²SCAN at the lower cutoff and with no new search. Some bare vacancies then gave their electrons to the band, and fell by 0.4 to 1.5 eV (30% of r²SCAN's gap or more), so the small cell can hold forms that a film wouldn't. They were all three neutral ones whose filled level lay within 0.3 eV of the conduction edge, three of 13 from there to 0.7, and seven of nine at +1 within 0.6, but none of 13 deeper forms. With electrons kept at the defect, 39 levels moved by 0.05 eV (root mean square; 4% of that gap), and 81 formation energies by 0.06, but 20 others, in which more than five atoms move over 0.5 Å, by 0.18 (15%). Where the ionised vacancy barely stays at its site, how far it settles depends on the search. ", "lab_check": "Nothing that this method gives for defects in this film has been checked against measurements. Against six measured amorphous oxides with Sn or Mg, HSE06's gaps were on average 31% too narrow, and HISS's and DD-PBE0's 12 and 15% off (root mean squares). What follows is of the same method in oxides of In, Ga and Zn alone. We found no measured thermodynamic level or formation energy of this defect in an amorphous film, so those and their trends with composition are unchecked. In crystalline ZnO, each method makes the vacancy deep, with no stable +1 charge, as is observed. Its filled level's depth there was 32% (1.0 eV) less than its absorption peak's energy in HSE06, which misses our bar of 0.8 eV, and 9 to 11% less in DD-PBE0 and HISS. With no bar set, 53 neutral vacancies' filled levels in amorphous InGaZnO₄ were compared with the mean optical depths of states in two sorts of transistor, which were put down to vacancies only by comparison with DFT. On average HSE06's were 17 and 31% too shallow, DD-PBE0's 36 and 13% too deep, and HISS's within 15%. HSE06's gap of amorphous InGaZnO₄ is 21% under measured ones, and DD-PBE0's and HISS's are 8 to 9% over.", "cell": {"atoms": "In20 Ga10 Sn10 Zn20 O85", "side_Å": 12.18, "film's_density_g/cm³": 6.36}, "site": "cell 4, site 139 (In2Sn2), an O that was chosen at random, apart from its cell's others", "that_O_in_the_perfect_film": {"its_metals_(and_how_many_O_each_has)": "Sn at 2.11 Å (6 O), In at 2.18 Å (6 O), In at 2.26 Å (6 O), Sn at 2.35 Å (6 O)", "Bader_charge_e": -1.29, "electron's_potential_energy_over_the_mean_at_O_eV": -0.38, "atoms_within_3.5_Å_xyz": "O 0.00 0.00 0.00; Sn -0.93 -0.10 -1.89; In 1.86 -0.92 -0.66; In -1.94 0.27 1.13; Sn 0.92 2.15 -0.21; O -0.80 2.34 0.95; O -0.06 1.82 -2.05; O 0.86 -0.77 -2.51; O -2.58 0.89 -1.00; O 2.43 1.13 -1.25; O -1.53 -2.08 -1.67; O -0.64 -3.11 0.95; O 2.07 2.16 1.49; O 1.01 0.49 3.22"}, "cell's_gap_eV": {"r²SCAN": 1.27, "HSE06": 2.37, "DD-PBE0": 3.15, "HISS": 3.29, "HSE06, relaxed": 2.43}, "calculated_static_permittivity_in_the_correction": 14.9, "charges": [{"charge": "+2", "starting_structures": "26, of which 6 went to another place or bonding", "has_settled_at_another_O_site": {"its_metals_(and_how_many_O_each_has)": "Sn at 2.01 Å (6 O), In at 2.11 Å (6 O), In at 2.15 Å (6 O)", "Bader_charge_e": -1.26, "electron's_potential_energy_over_the_mean_at_O_eV": 0.34}, "from_the_chosen_site_Å": 2.77, "film's_change": {"furthest_move": "O by 2.26 Å", "move_over_0.5_Å": "8 O, 3 In, 2 Zn and 1 Sn", "bonds_broken": "3 In–O, 1 Sn–O and 6 Zn–O", "bonds_made": "5 In–O, 3 Sn–O and 2 Zn–O"}, "atoms_within_3.5_Å_xyz": "In 1.15 -0.66 1.29; O -0.74 0.46 2.06; O 1.51 1.46 0.90; O 0.78 -2.21 -0.21; O 0.30 0.15 -2.35; In 0.91 1.85 -1.23; O -0.69 2.55 0.13; O -2.16 -1.64 0.82; O -2.51 0.66 -1.12; Sn -2.68 0.31 1.00; Sn 1.05 -1.76 -2.24; O -1.16 -2.08 -2.18; Ga -2.08 -0.53 -2.46; O 3.23 -0.57 0.49; Sn 0.12 2.61 2.07", "formation_energy_eV": {"r²SCAN": 2.57, "HSE06": 3.0, "DD-PBE0": 3.73, "HISS": 4.43, "HSE06, relaxed": 3.04}, "of_which_the_images'_correction_in_r²SCAN_eV": 0.31, "formation_energy_at_the_chosen_site,_before_it_settles_eV": {"r²SCAN": 4.11, "HSE06": 4.15, "DD-PBE0": 4.84, "HISS": 5.05, "HSE06, relaxed": 4.2}}, {"charge": "+1", "starting_structures": "6", "trapped_electrons": {"of_the_highest_filled_level": "Sn with 5 O has 22% (and gains 0.44 e), In with 5 O has 7% (and gains 0.11 e)", "closest_of_those_metals": "Sn–In at 3.22 Å, against 3.21 in the perfect film"}, "film's_change": {"furthest_move": "Zn by 1.37 Å", "move_over_0.5_Å": "2 Zn, 1 In and 1 O", "bonds_broken": "3 In–O and 3 Zn–O", "bonds_made": "1 In–O and 2 Zn–O"}, "trapped_electrons'_Kohn–Sham_level_eV": {"r²SCAN": -0.44, "HSE06": -0.93, "DD-PBE0": -1.64, "HISS": -1.45, "HSE06, relaxed": -0.96}, "formation_energy_eV": {"r²SCAN": 4.01, "HSE06": 3.9, "DD-PBE0": 4.27, "HISS": 4.5, "HSE06, relaxed": 3.94}, "of_which_the_images'_correction_in_r²SCAN_eV": 0.09}, {"charge": "0", "starting_structures": "36", "trapped_electrons": {"of_the_highest_filled_level": "Sn with 5 O has 24% (and gains 0.86 e), In with 5 O has 7% (and gains 0.14 e)", "closest_of_those_metals": "Sn–In at 3.05 Å, against 3.21 in the perfect film"}, "film's_change": {"furthest_move": "Zn by 1.39 Å", "move_over_0.5_Å": "2 Zn, 1 In and 2 O", "bonds_broken": "3 In–O and 3 Zn–O", "bonds_made": "2 In–O and 2 Zn–O"}, "atoms_within_3.5_Å_xyz": "Sn -0.92 -0.20 -1.66; In -2.05 0.32 1.13; O -0.68 2.14 0.82; Sn 1.06 2.15 -0.32; O 0.86 -0.76 -2.55; O 0.11 1.82 -2.20; O 2.51 1.07 -1.33; O -2.71 1.08 -0.96; O -1.52 -2.24 -1.67; In 2.14 -1.89 -1.46; O 2.05 2.11 1.47; O 0.76 0.48 3.21; O -0.71 -3.09 1.05", "trapped_electrons'_Kohn–Sham_level_eV": {"r²SCAN": -0.39, "HSE06": -0.9, "DD-PBE0": -1.61, "HISS": -1.37, "HSE06, relaxed": -1.06}, "formation_energy_eV": {"r²SCAN": 3.94, "HSE06": 3.6, "DD-PBE0": 3.62, "HISS": 3.84, "HSE06, relaxed": 3.58}, "a_lower_form_one_hop_away": {"hop": "the vacancy moves", "barrier_in_r²SCAN_eV": 0.78, "formation_energy_eV": {"r²SCAN": 3.43, "HSE06": 3.06, "DD-PBE0": 3.09, "HISS": 3.41, "HSE06, relaxed": 3.06}}}], "level_(+2/0)_from_the_conduction_edge_eV": {"r²SCAN": 0.69, "HSE06": 0.3, "DD-PBE0": -0.06, "HISS": -0.3, "HSE06, relaxed": 0.27}, "that_level_with_the_lower_forms_one_hop_away_eV": {"r²SCAN": 0.43, "HSE06": 0.03, "DD-PBE0": -0.32, "HISS": -0.51, "HSE06, relaxed": 0.01}, "stable_charge_at_the_conduction_edge,_before_any_hop": {"r²SCAN": "+2", "HSE06": "+2", "DD-PBE0": "0", "HISS": "0", "HSE06, relaxed": "+2"}, "those_methods_agree_on_it": false, "levels_with_every_charge_at_the_chosen_site_eV": {"(+2/0)": {"r²SCAN": -0.08, "HSE06": -0.28, "DD-PBE0": -0.61, "HISS": -0.6, "HSE06, relaxed": -0.31}, "(+2/+1)": {"r²SCAN": -0.09, "HSE06": -0.24, "DD-PBE0": -0.58, "HISS": -0.55, "HSE06, relaxed": -0.26}, "(+1/0)": {"r²SCAN": -0.07, "HSE06": -0.31, "DD-PBE0": -0.65, "HISS": -0.66, "HSE06, relaxed": -0.36}}, "correlation_energy_U_there,_the_second_electron's_level_less_the_first's_eV": {"r²SCAN": 0.02, "HSE06": -0.07, "DD-PBE0": -0.07, "HISS": -0.11, "HSE06, relaxed": -0.1}, "notes": ["At charge +2, the film doesn't go back once the defect is undone, but in r²SCAN stays 0.43 eV over where it began.", "At charge +1, in r²SCAN, the highest filled level lies over the conduction edge or within 0.6 eV of it, so in a larger cell the band may take its electrons."], "note_on_the_runs": "A run of rough relaxations has up to four, with the time of all and the steps of the longest.", "run_times": ["rough r²SCAN relaxations of a search, in our DFT code, 52 runs (144 to 145 atoms): 50 to 2,419 s each on 4 vCPUs (AMD EPYC, Intel Xeon).", "relaxations with a learned potential, and not DFT, 2 runs (144 atoms): 3 to 7 s each on one shared H100.", "r²SCAN relaxation and single point, in our DFT code, 7 runs (144 to 145 atoms): 164 to 469 s each on 8 vCPUs (AMD EPYC, Intel Xeon).", "single points in HSE06, DD-PBE0, HISS, with the search for lower states, in our DFT code, 5 runs (144 to 145 atoms): 41 to 113 s each on one H100.", "HSE06 relaxation and single point, in our DFT code, 5 runs (144 to 145 atoms): 22 to 48 s each on one H100.", "the molecule O₂ in each method, in our DFT code (2 atoms): 82 s on one H200.", "r²SCAN force constants by finite differences, in our DFT code (145 atoms): 174 s on 8 vCPUs (AMD EPYC).", "single points in r²SCAN, HSE06, DD-PBE0, HISS, with the search for lower states, in our DFT code (145 atoms): 113 s on one H100.", "single points in HSE06, with the search for lower states, in our DFT code (145 atoms): 35 s on one H100."]}